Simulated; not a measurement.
{"formula": "Ca2CrO4Cl", "space_group": "Pbcm", "property": "electric field gradients and quadrupole couplings", "method": {"name": "r²SCAN+U (U = 1 eV on Cr)", "program": "dft", "known_error": "In our tests on 74 crystals, none a known magnet or with a U, 83 quadrupole couplings lay typically 10% from the measured ones, but small ones can be far off, and in four salts with nearly degenerate d orbitals Fe's Mössbauer splittings were mostly 1.6 to 3 times too large."}, "notes": ["The gradients are for atoms at rest. Vzz is the tensor's principal value of largest size. A coupling is the size of eQVzz/h, for the isotope's tabulated quadrupole moment Q (Stone, IAEA, INDC(NDS)-0833, 2021). A site's number counts its element's sites in the structure's order.", "The gradients are those of the magnetic state, whose order, uneven filling of the orbitals or slight distortion can give a site a gradient or an asymmetry that the structure's symmetry forbids. Where it makes a site's atoms differ, the largest is given. An NQR line leaves out the hyperfine field of that order, which would split it.", "The remaining notes are on the crystal's structure and ground state.", "r²SCAN+U can choose the wrong magnetic order, or give one to a crystal that really has none."], "caution": "Some of these results are doubtful; see the notes after them.", "values": {"sites": {"Ca1": {"Vzz_1e21_V_per_m2": 3.26, "asymmetry": 0.57, "isotope": "43Ca", "quadrupole_coupling_size_MHz": 3.22, "highest_NQR_line_MHz": 0.666}, "Ca2": {"Vzz_1e21_V_per_m2": 2.57, "asymmetry": 0.36, "isotope": "43Ca", "quadrupole_coupling_size_MHz": 2.54, "highest_NQR_line_MHz": 0.536}, "Cr": {"Vzz_1e21_V_per_m2": -4.65, "asymmetry": 0.54, "isotope": "53Cr", "quadrupole_coupling_size_MHz": 16.9, "highest_NQR_line_MHz": 8.84}, "Cl": {"Vzz_1e21_V_per_m2": -4.02, "asymmetry": 0.39, "Vzz_axis": "at 82° to its shortest bond (to Ca)", "isotope": "35Cl", "quadrupole_coupling_size_MHz": 7.94, "highest_NQR_line_MHz": 4.07}, "O1": {"Vzz_1e21_V_per_m2": -4.61, "asymmetry": 0.8, "isotope": "17O", "quadrupole_coupling_size_MHz": 2.86, "highest_NQR_line_MHz": 0.781}, "O2": {"Vzz_1e21_V_per_m2": -4.1, "asymmetry": 0.87, "isotope": "17O", "quadrupole_coupling_size_MHz": 2.54, "highest_NQR_line_MHz": 0.686}}}, "structure": {"cell": {"a": 6.238, "b": 7.099, "c": 10.962}, "sites": [["Ca", "4c", 0.1192, 0.25, 0], ["Ca", "4d", 0.3602, 0.5294, 0.25], ["Cr", "4c", 0.6227, 0.25, 0], ["Cl", "4d", 0.0254, 0.8261, 0.25], ["O", "8e", 0.2104, 0.5693, 0.0333], ["O", "8e", 0.4565, 0.2368, 0.6227]], "relaxed_in": "r²SCAN+U (U = 1 eV on Cr)", "starting_structure": "a measured one from the Crystallography Open Database"}, "ground_state": {"method": "r²SCAN+U", "program": "dft", "energy_above_hull_meV_per_atom": 0, "magnetic_order": "ferromagnetic", "kind_of_order_is_decided_in_this_method": false}, "notes_on_the_results": {"notes": ["By Löwdin's projections, Cl's p orbital along the axis of Vzz holds 1.90 electrons, and the two across it 1.83 each on average. These counts move charge from anions to cations, so they compare only between sites with like neighbours, and to about 0.03 electron. In our tests an imbalance of under 0.2 electron followed the gradient poorly.", "Where the asymmetry is near 1, Vzz's sign and axis say little.", "The remaining notes are on the crystal's structure and ground state.", "The magnetic order is undecided, since the lowest states are too close to rank with confidence.", "The gap depends on the order: in r²SCAN+U and on the same k-points, another state, with opposed spins and no net moment, has a gap that is 0.06 eV wider.", "The electrons with a U may settle in several states, and this is the lowest that a search found in this cell.", "In our tests on oxides of tetravalent or pentavalent Cr, so narrow a gap in r²SCAN with a U was typically a quarter of HSE06's. So it may be several times too narrow, though the only one that we could set against measurement was too wide."]}, "run_times": {"this_property": ["r²SCAN+U single point with electric field gradients (32 atoms, 100 k-points, spin-polarised): 54 s on 16 vCPUs (AMD EPYC).", "r²SCAN+U single point (32 atoms, 100 k-points, spin-polarised): 54 s on 16 vCPUs (AMD EPYC).", "Together these used 29 vCPU-minutes."]}}